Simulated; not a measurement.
{"formula": "BaZn2As2", "space_group": "Pnma", "property": "relaxed structure and ground state", "method": {"name": "PBE+D3", "program": "dft", "in_general": "The crystal is relaxed with density functional theory in a plane-wave PAW code, using PBE+D3, with spin. That is PBE, a GGA functional, with the D3(BJ) correction for dispersion forces. DFT starts from a learned potential's guess (PET-MAD or PET-OMat) where that lies near the starting structure, and from the starting structure too where the guess goes far. A few collinear magnetic orders are tried wherever a moment survives, and the relaxation keeps the starting symmetry unless such an order lowers it. All this is at 0 K, for perfectly ordered crystals, without zero-point energy, spin–orbit coupling or a Hubbard U."}, "values": {"volume_Å3_per_atom": 22.63, "density_g_per_cm3": 6.13, "formation_energy_eV_per_atom": -0.685, "band_gap_eV": 0.26, "least_direct_gap_eV": 0.26, "magnetic_order": "none"}, "structure": {"cell": {"a": 9.906, "b": 4.215, "c": 10.84}, "sites": [["Ba", "4c", 0.2467, 0.25, 0.3239], ["Zn", "4c", 0.051, 0.25, 0.6173], ["Zn", "4c", 0.0964, 0.25, 0.0481], ["As", "4c", 0.349, 0.25, 0.0374], ["As", "4c", 0.4759, 0.25, 0.6621]], "relaxed_in": "PBE+D3", "starting_structure": "a measured one from the Crystallography Open Database", "before_relaxation": {"space_group": "Pnma", "cell": {"a": 10.01, "b": 4.246, "c": 10.91}, "sites": [["Ba", "4c", 0.2465, 0.25, 0.3248], ["Zn", "4c", 0.0498, 0.25, 0.6154], ["Zn", "4c", 0.0964, 0.25, 0.05], ["As", "4c", 0.348, 0.25, 0.0386], ["As", "4c", 0.4792, 0.25, 0.6618]]}}, "measured": ["Measured at an unlisted temperature: a = 10.010 Å, b = 4.246 Å and c = 10.910 Å (Zeitschrift für Naturforschung B 33, 151, 1978; COD 7221354). The relaxed volume is 2.4% smaller. In the measured cell, the relaxed fractional coordinates put every atom within 0.04 Å of its measured place."], "notes_on_the_results": {"notes": ["Relaxed BaZn₂As₂: space group Pnma, 20 atoms in the primitive cell, 22.63 Å³ per atom, 6.13 g/cm³", "Neighbours: Ba has 7 As (3 at 3.27, 2 at 3.47 and 2 at 3.52 Å) and 1 Zn at 3.34 Å [2 more As at 4.22 to 4.31 Å]. Zn1 has 4 As (2 at 2.48, 1 at 2.50 and 1 at 2.61 Å) [ZnAs₄, with angles of 95, 113, 116 and 117°]. Zn2 has 4 As (1 at 2.51, 2 at 2.55 and 1 at 2.57 Å) and 2 Zn at 3.03 Å [ZnAs₄ tetrahedron, angles 107 to 115°]. As1 has 4 Zn (2 at 2.48, 1 at 2.51 and 1 at 2.61 Å) and 3 Ba at 3.27 Å. As2 has 4 Zn (1 at 2.50, 2 at 2.55 and 1 at 2.57 Å) and 4 Ba (2 at 3.47 and 2 at 3.52 Å).", "Formation energy: −0.685 eV per atom, from bcc Ba (space group Im-3m), hcp Zn (space group P6_3/mmc) and grey As (space group R-3m).", "Magnetism: no moments survive from a start with parallel spins.", "Band gap (PBE+D3): 0.26 eV, direct, at Γ."]}, "run_times": {"this_calculation": ["PBE+D3 single point, 5 runs (20 atoms): from 11 s (36 k-points, light settings) to 34 s (96 k-points) on 4 vCPUs (AMD EPYC), summing to 1.9 min.", "PBE+D3 relaxation (20 atoms, 40 k-points, 5 steps): 18 s on 16 vCPUs (AMD EPYC).", "PBE+D3 single point with band energies (20 atoms, 60 k-points, bands at 84 k-points): 22 s on 16 vCPUs (AMD EPYC).", "PBE+D3 single point with band energies, 3 runs (20 atoms, 60 k-points): from 20 s (bands at 9 k-points) to 21 s (bands at 6 k-points) on 4 vCPUs (AMD EPYC), summing to 61 s.", "s-dftd3, D3 dispersion energies at several volumes (20 atoms): 1 s on 4 vCPUs (Intel Xeon).", "Together these used 22 vCPU-minutes."]}}